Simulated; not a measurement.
{"formula": "K2V8O21", "space_group": "C2/m", "property": "band gap under pressure", "method": {"name": "r²SCAN, from cells of slightly less and more volume with the shape and atoms relaxed, at 0 K", "program": "dft", "known_error": "In our tests of r²SCAN on nine mostly stiff crystals without moments, the gap's dE/d ln V was on average 1.0 eV from the measured one and its dE/dP 7 meV per GPa, though a soft crystal's error per GPa can be many times that."}, "notes": ["The remaining notes are on the crystal's structure and ground state.", "The gap in r²SCAN is typically 20 to 30% too narrow, by our tests."], "caution": "Some of these results are doubtful; see the notes after them.", "structure": {"cell": {"a": 15.081, "b": 3.552, "c": 14.81, "beta": 91.24}, "sites": [["K", "4i", 0.4732, 0, 0.6881], ["V", "4i", 0.0896, 0, 0.9243], ["V", "4i", 0.1683, 0, 0.5208], ["V", "4i", 0.189, 0, 0.7289], ["V", "4i", 0.3117, 0, 0.9274], ["O", "2a", 0, 0, 0], ["O", "4i", 0.044, 0, 0.8254], ["O", "4i", 0.0943, 0, 0.442], ["O", "4i", 0.1127, 0, 0.6221], ["O", "4i", 0.1941, 0, 0.0342], ["O", "4i", 0.2132, 0, 0.8587], ["O", "4i", 0.2846, 0, 0.6865], ["O", "4i", 0.2912, 0, 0.4725], ["O", "4i", 0.3387, 0, 0.261], ["O", "4i", 0.3831, 0, 0.0492], ["O", "4i", 0.3876, 0, 0.8557]], "relaxed_in": "r²SCAN", "starting_structure": "a calculated one from the Materials Project"}, "values": {"gap_slope_with_pressure_meV_per_GPa": -15.8, "gap_slope_with_log_volume_eV": 1.0, "least_direct_gap_slope_with_log_volume_eV": 0.38, "hydrostatic_bulk_modulus_GPa": 62.9}, "ground_state": {"method": "r²SCAN", "program": "dft", "energy_above_hull_meV_per_atom": 6, "band_gap_eV": 1.37, "magnetic_order": "none"}, "notes_on_the_results": {"notes": ["With 2% less and more volume (steps of 0.02 in ln V), and the shape and atoms relaxed, the pressure changes by +1.34 and −1.18 GPa, which is a bulk modulus of 62.9 GPa. Each 1% of volume changes a by 0.60%, b by 0.07% and c by 0.33%, and the angles too.", "The r²SCAN gap changes by −20 meV when squeezed and by +19 meV when stretched, so dE/d ln V is 1.00 eV and dE/dP is −15.8 meV per GPa.", "The least direct gap changes by −8 meV when squeezed and by +7 meV when stretched, so its dE/d ln V is 0.38 eV and its dE/dP is −6.0 meV per GPa.", "Its elastic constants didn't settle whether the structure is mechanically stable, and these results are for it with its symmetry kept.", "A slope of under 1 eV in the volume is within the method's error, so even its sign is unsure."]}, "run_times": {"this_property": ["r²SCAN relaxation in a fixed cell, 7 runs (31 atoms, 96 k-points): from 20 s (2 steps) to 54 s (7 steps) on 16 vCPUs (AMD EPYC), summing to 4.5 min.", "r²SCAN single point with band energies, 3 runs (31 atoms, 40 k-points, bands at 39 k-points): 14 to 15 s each on 16 vCPUs (AMD EPYC), summing to 43 s.", "Together these used 84 vCPU-minutes."]}}